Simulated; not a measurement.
{"formula": "KHgMnCl5", "space_group": "C2/c", "property": "magnetic ground state among collinear orders", "method": {"name": "r²SCAN+U+rVV10 (U = 1.7 eV on Mn)", "program": "dft", "known_error": "On oxides and halides with a U in our tests, it told rightly whether a magnet has a net moment or is an antiferromagnet in 158 of 184, missed measured ordered moments by 0.3 μB on average, and gave an order to 10 of 11 that really have none. Its competing phases and elements may have used any of our builds. Put on one zero, their energies agreed within 0.13 meV per atom in nine of ten, but about one magnetic run in fifty ended in another state."}, "notes": ["The moments are spins alone, and a site's is that within a sphere whose radius is about 0.4 of its atom's shortest bond.", "The values with spin–orbit coupling rest on a further run, with no atom moved and the spins started along c. All the others leave it out.", "In our tests on five chlorides and bromides, the gap in r²SCAN with a U was up to 1.5 eV too narrow."], "caution": "Some of these results are doubtful; see the notes after them.", "values": {"magnetic_order": "antiferromagnetic", "kind_of_order_is_decided_in_this_method": true, "net_moment_μB_per_formula_unit": 0.0, "site_moments_μB": {"Mn": [4.32, -4.32]}, "with_spin_orbit": {"sizes_of_spin_moments_μB": {"Mn": 4.32}}, "without_it_on_the_same_k_points": {"sizes_of_spin_moments_μB": {"Mn": 4.32}}, "list_of_orders": [{"order": "the ground state's order (spins opposed in all of the Mn–Mn pairs at 5.28 Å and none at 6.30 Å)", "energy_meV_per_magnetic_atom": -1.6}, {"order": "spins opposed in half of the Mn–Mn pairs at 5.28 Å and half at 6.30 Å", "energy_meV_per_magnetic_atom": -1.3}, {"order": "spins opposed in all of the Mn–Mn pairs at 5.28 Å and half at 6.30 Å", "energy_meV_per_magnetic_atom": -1.0}, {"order": "spins opposed in none of the Mn–Mn pairs at 5.28 Å and all at 6.30 Å", "energy_meV_per_magnetic_atom": -1.0}, {"order": "parallel spins", "energy_meV_per_magnetic_atom": 0}]}, "structure": {"cell": {"a": 8.718, "b": 11.974, "c": 9.06, "beta": 111.17}, "sites": [["K", "4e", 0, 0.3537, 0.25], ["Hg", "4a", 0, 0, 0], ["Mn", "4e", 0, 0.6825, 0.25], ["Cl", "4e", 0, 0.0899, 0.25], ["Cl", "8f", 0.1303, 0.2053, 0.6169], ["Cl", "8f", 0.1769, 0.4327, 0.9544]], "relaxed_in": "r²SCAN+U+rVV10 (U = 1.7 eV on Mn)", "starting_structure": "a calculated one from the Alexandria database"}, "ground_state": {"method": "r²SCAN+U+rVV10", "program": "dft", "energy_above_hull_meV_per_atom": 59}, "notes_on_the_results": {"notes": ["By their coarse meshes of k-points, the list's energies can be several meV off.", "Spins are opposed in all of the Mn–Mn pairs at 5.28 Å and in none at 6.30 Å. The spins form alternating (100) layers, 4.1 Å apart.", "This is the lowest state found from ten collinear starts. The list's distances and energies, per Mn, are from rougher runs with fewer k-points, on the structure relaxed from parallel spins. With the full k-points, and relaxed only where that promised a gain, this state lies 1.6 meV per Mn below parallel spins. Relaxing this order promised next to no gain, so its structure is the one to which the parallel start relaxed. The list leaves out further states, from −0.9 up."]}}